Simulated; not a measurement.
{"formula": "Ba(OH)Br", "space_group": "Pnma", "property": "spin–orbit splittings at the band edges", "method": {"name": "r²SCAN with spin–orbit coupling", "program": "dft", "known_error": "In our tests on 11 semiconductors with no atom heavier than tellurium, r²SCAN's split-off energies were typically 5% under the measured ones (in Carrier and Wei, arXiv:cond-mat/0403409), while its gaps are usually too narrow, and its spin splittings have had only one test against measurement (Sakano et al., arXiv:1205.3005)."}, "notes": ["The bands, and so the gap, were made self-consistent with spin–orbit coupling, with no atom moved.", "The crystal has an inversion, which with time reversal keeps every level twofold, so no band's spins are split.", "The remaining notes are on the crystal's structure and ground state.", "The gap in r²SCAN is typically 20 to 30% too narrow, by our tests."], "caution": "Some of these results are doubtful; see the notes after them.", "values": {"r²SCAN_gap_without_the_coupling_eV": 5.06, "r²SCAN_gap_with_the_coupling_eV": 4.98, "valence_top_at": "Γ", "conduction_bottom_at": "Γ", "valence_spin_splitting_meV": 0, "valence_spin_splitting_coefficient_α_eV_Å": 0, "conduction_spin_splitting_meV": 0, "conduction_spin_splitting_coefficient_α_eV_Å": 0}, "structure": {"cell": {"a": 7.606, "b": 4.391, "c": 10.523}, "sites": [["Ba", "4c", 0.1966, 0.25, 0.0919], ["O", "4c", 0.3612, 0.25, 0.4624], ["H", "4c", 0.2645, 0.25, 0.4032], ["Br", "4c", 0.4654, 0.25, 0.8227]], "relaxed_in": "r²SCAN", "starting_structure": "a calculated one from the Materials Project"}, "ground_state": {"method": "r²SCAN", "program": "dft", "energy_above_hull_meV_per_atom": 0, "magnetic_order": "none"}, "notes_on_the_results": {"notes": ["Without the coupling, the valence edge at Γ has three levels within 219 meV. With it, the second pair of levels there lies 121 meV lower than the first, and the third 410 meV lower. The closest fit to one threefold level has a split-off energy of 313 meV. That doesn't count as a value, since without the coupling another level lies only 242 meV beyond them, and may be among those pairs.", "Without the coupling, the conduction edge isn't a threefold level that lies clear of the other bands, so it gets no split-off energy."]}, "run_times": {"this_property": ["r²SCAN+SOC single point with band energies (16 atoms, 36 k-points, with a search for the band edges over many further k-points): 16 s on 16 vCPUs (AMD EPYC)."]}}